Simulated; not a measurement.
{"formula": "Ti2NiRuSb2", "space_group": "I-42d", "property": "refractive index and optical absorption", "method": {"name": "r²SCAN by independent particles, moved to HSE06's gap, without excitons, local fields, phonons or spin–orbit coupling", "program": "dft", "known_error": "In our tests on 54 crystals with direct gaps over 1.2 eV, it missed the refractive index measured below the gap by 3% on average, while Abbe numbers were about a quarter too high, and absorption near the edge was often only half the measured."}, "notes": ["If p, d or f levels of Sb form a band edge, spin–orbit coupling mixes them, which can brighten a weak or forbidden transition, though not one that parity forbids, and can shrink the spread between polarisations.", "The onsets share the error of HSE06's gap. In our tests on eight compounds of Cr, Fe, Co or Ni without moments, HSE06's gap was always wider than the measured one, by 0.5 to 2.3 eV, about as much as it lay above plain r²SCAN's."], "caution": "The crystal's structure or ground state is in some doubt; see the notes after the results.", "structure": {"cell": {"a": 6.019, "c": 12.003}, "sites": [["Ti", "8d", 0.2546, 0.25, 0.125], ["Ni", "4a", 0, 0, 0], ["Ru", "4b", 0, 0, 0.5], ["Sb", "8d", 0.7622, 0.25, 0.125]], "relaxed_in": "r²SCAN", "starting_structure": "a calculated one from the Open Quantum Materials Database"}, "values": {"refractive_index_at_long_wavelengths": 4.32, "electronic_permittivity": 18.6, "refractive_index_at_589_nm": 5.72, "refractive_index_at_589_nm_by_polarisation": {"across c": 5.66, "along c": 5.83}, "birefringence_at_long_wavelengths": 0.024, "birefringence_at_589_nm": 0.169, "abbe_number": null, "onset_of_direct_absorption_at_1_per_μm_eV": 1.24, "onset_above_band_gap_eV": 0.48, "onset_of_direct_absorption_at_10_per_μm_eV": 1.75, "direct_absorption_at_589_nm_per_μm": 40, "efficiency_of_an_ideal_solar_cell_0.5_μm_thick_by_direct_absorption_percent": 17.7}, "ground_state": {"method": "r²SCAN", "program": "dft", "energy_above_hull_meV_per_atom": 0, "magnetic_order": "none"}, "notes_on_the_results": {"notes": ["Every transition is moved up by 0.25 eV, which makes the least direct gap 0.96 eV, as in HSE06. The band gap in HSE06 is 0.76 eV, and without phonons nothing is absorbed between the two.", "The transition across r²SCAN's least direct gap, at Γ, is forbidden or nearly so: its Kane energy 2|p|²/m is under 0.01 eV. The first transition at that point whose mean Kane energy is 1 eV or more lies 1.52 eV higher.", "Some polarisation reaches 1 per μm at 1.18 eV, and at 1.31 eV all of them do, a spread of 0.13 eV. By axis, it is first reached at 1.18 eV across c and 1.31 eV along c.", "Up to 8 eV, the mean ε₂, smoothed, has peaks of 27 at 2.5 eV and 22 at 3.9 eV.", "Light of 589 nm lies above the direct gap, so the index there is the real part of a complex one, which we haven't tested and which can change fast with the wavelength. The mean index doesn't rise from 656 nm to 486, where it is 5.85 and 4.64, so it has no Abbe number.", "Sunlight (AM1.5G) offers 57.1 mA/cm² above the band gap of 0.76 eV, of which a film 500 nm thick on a mirror, with no reflection at its front, absorbs 40.8 by direct transitions. With only the radiative loss of a perfect absorber with that gap, a film's efficiency would be 17.7%.", "The remaining notes are on the crystal's structure and ground state.", "Without spin–orbit coupling, a narrow gap in r²SCAN of a compound of Sb, Te, Hg or Tl can be too wide as well as too narrow."]}, "run_times": {"this_property": ["HSE06 single point with band energies (12 atoms, 75 k-points, bands at 6 k-points): 82 s on 16 vCPUs (AMD EPYC).", "r²SCAN single point with independent-particle optics, 2 runs (12 atoms, 147 k-points): 40 s (1 k-point for the optics, 57 empty bands) and 11 min (84 empty bands) on 4 vCPUs (AMD EPYC).", "Together these used 68 vCPU-minutes."]}}